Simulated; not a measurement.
{"formula": "BaIn2Te4", "space_group": "I422", "property": "piezoelectric response", "method": {"name": "r²SCAN+rVV10, from the Berry phases and stresses of strained cells, the Born charges and the vibrations at Γ, at 0 K, with the response to a field in r²SCAN", "program": "dft", "known_error": "In our tests of r²SCAN on three crystals like wurtzite, d₃₃ was 2 to 20% from the measured one, and a soft crystal's coefficients, or those whose electrons' and atoms' parts largely cancel, can be much further off."}, "notes": ["The coefficients are the independent ones of one domain, in Voigt's notation, with x along a and y in the plane of a and b. e is for a held strain, and d for a free crystal. Both change sign in the inverted crystal.", "The values leave out spin–orbit coupling.", "The remaining notes are on the crystal's structure and ground state.", "Without spin–orbit coupling, a narrow gap in r²SCAN+rVV10 of a compound of Sb, Te, Hg or Tl can be too wide as well as too narrow.", "With spin–orbit coupling a gap in r²SCAN+rVV10 is usually too narrow, so it needn't be nearer the real one than the gap without."], "structure": {"cell": {"a": 8.57, "c": 7.121}, "sites": [["Ba", "2a", 0, 0, 0], ["In", "4c", 0, 0.5, 0], ["Te", "8j", 0.32, 0.82, 0.25]], "relaxed_in": "r²SCAN+rVV10", "starting_structure": "a calculated one from the Materials Project"}, "values": {"largest_longitudinal_e_C_per_m2": 0.0, "largest_longitudinal_d_pC_per_N": 0.0, "largest_shear_d_pC_per_N": 7.2, "size_of_hydrostatic_d_pC_per_N": 0.0, "largest_longitudinal_g_mV_m_per_N": 0.0, "largest_thickness_coupling_k2_percent": 0.0, "largest_shear_thickness_coupling_k2_percent": 0.2, "largest_clamped_film_e31f_C_per_m2": 0.12, "largest_harvesting_figure_GPa": 0.16, "e_C_per_m2": {"e14": 0.12}, "d_pC_per_N": {"d14": 7.2}, "elastic_constants_GPa": {"C11": 38.3, "C12": 16.0, "C13": 15.2, "C33": 61.2, "C44": 16.9, "C66": 15.0}}, "ground_state": {"method": "r²SCAN+rVV10", "program": "dft", "energy_above_hull_meV_per_atom": 12, "magnetic_order": "none"}, "notes_on_the_results": {"notes": ["Its symmetry allows a shear response alone, and no longitudinal one. Of e₁₄, +0.06 comes from the electrons with the atoms held, and +0.06 from the atoms' shifts, to which the vibration at 99 cm⁻¹ (46% Te and 44% Ba, by kinetic energy) gives +0.15.", "A plate's most nearly longitudinal thickness vibration has a coupling k² of under 0.1%, however the plate is cut. A shear thickness vibration's k² is up to 0.2%, with the normal along (x, y, z) = (0.55, 0.55, 0.64). Its motion is along (x, y, z) = (0.71, −0.71, 0.00), with an e of 0.06 C/m² in size and a stiffness at zero field of 13.5 GPa. The static permittivity along that normal is 12.4.", "In a film that its substrate holds in the plane, the transverse coefficient e₃₁,f, which is the charge on its faces for a stretch in the plane, is up to 0.12 C/m² in size, with the film's normal along (x, y, z) = (0.39, 0.92, 0.05). With that normal, e₃₁,f is −0.12 C/m² for a stretch along (x, y, z) = (0.64, −0.31, 0.71), against +0.12 for one across that. Of the −0.12, −0.07 comes from the electrons with the atoms held, and −0.05 from the atoms' shifts, to which the vibration at 99 cm⁻¹ (46% Te and 44% Ba, by kinetic energy) gives −0.15. The harvesting figure e₃₁,f²/ε is up to 0.16 GPa, with the normal along (x, y, z) = (0.39, 0.92, 0.04), where the film's relative permittivity is 10.5.", "The largest shear coefficient of any cut is 7.2 pC/N in size, with the field along any direction normal to c, and the shear in the plane normal to the field. The crystal isn't polar, so an equal pressure on all sides gives no polarisation.", "The remaining notes are on the crystal's structure and ground state.", "The crystal lies 12 meV per atom above another structure of this formula, one from the Materials Project in space group Cccm."]}, "run_times": {"this_property": ["r²SCAN+rVV10 finite-difference Γ-point phonons with their ground state (7 atoms, 5×5×5 k-mesh): 29 s on 16 vCPUs (AMD EPYC).", "r²SCAN DFPT permittivity and Born charges with their ground state (7 atoms, 5×5×5 k-mesh, further k-points of its own for the field's response): 23 s on 16 vCPUs (AMD EPYC).", "r²SCAN+rVV10 single point with Berry-phase polarisation, 5 runs (7 atoms, 5×5×5 k-mesh): 8 to 14 s each on 4 vCPUs (AMD EPYC), summing to 53 s.", "Together these used 17 vCPU-minutes."]}}